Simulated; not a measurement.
{"formula": "La2YPt3Ge4", "space_group": "P-4m2", "property": "optical response and colour of a metal", "method": {"name": "r²SCAN", "program": "dft", "known_error": "In our tests on 21 metals, its reflectance near 633 nm missed the measured one by 4 percentage points in the median, but by 19 to 28 in copper, TiN and AuAl₂, and in an earlier test by 38 in VN."}, "notes": ["The spectrum is that of independent particles, without local fields or spin–orbit coupling. The free electrons' damping isn't calculated, but taken as 0.1 eV. The transitions between bands are smeared by 0.1 eV, and their lifetimes, which would smooth peaks and dips, are left out.", "A reflectance is a flat surface's at normal incidence, and the colour is that of its mirror reflection in daylight. They and ε are means over polarisations. The film is free-standing and has that mean ε, and the sunlight is AM1.5G. The sphere is far smaller than the wavelength, and a value for a range is a mean over photon energy.", "r²SCAN misplaces the f levels of La, so the transitions from or to them are unreliable.", "The lowest plasmon is taken as the first energy at which ε₁ rises through zero with an ε₂ under 2, or under 5 if that zero is sharp. The strongest peak of energy loss can lie far higher. Over 8 eV ε₁ often grazes zero, so the plasmon can be many eV wide, and another zero could have counted. Its energy hasn't been tested against measurement."], "values": {"unscreened_plasma_energy_of_free_electrons_eV": 3.4, "least_unscreened_plasma_energy_over_polarisations_eV": 1.55, "polarisation_of_plasmon_and_onset": "across c", "lowest_plasmon_eV": 13.88, "interband_onset_eV": null, "reflectance_percent": {"450 nm": 46, "550 nm": 45, "633 nm": 50, "650 nm": 51}, "permittivity_at_633_nm": {"ε1": 0.63, "ε2": 17}, "interband_ε2": {"0.5 eV": 69, "0.75 eV": 32, "1 eV": 23, "1.25 eV": 20, "1.5 eV": 19, "2 eV": 16, "3 eV": 13, "5 eV": 7.7}, "colour_CIELAB": {"L*": 74, "a*": 3, "b*": 1, "C*": 3}, "sunlight_absorbed_by_an_opaque_piece_percent": 47, "daylight_through_a_10_nm_film_percent": 30, "width_of_hyperbolic_range_eV": 0.0, "absorption_of_a_small_sphere_in_water_um2_per_um3": {"400 to 700 nm": 16, "700 to 1350 nm": 6.6}, "mean_interband_ε2_from_800_to_2500_nm": 29}, "structure": {"cell": {"a": 4.358, "c": 11.142}, "sites": [["La", "2g", 0, 0.5, 0.2706], ["Y", "1a", 0, 0, 0], ["Pt", "1b", 0.5, 0.5, 0], ["Pt", "2g", 0, 0.5, 0.6119], ["Ge", "1c", 0.5, 0.5, 0.5], ["Ge", "1d", 0, 0, 0.5], ["Ge", "2g", 0, 0.5, 0.8367]], "relaxed_in": "r²SCAN", "starting_structure": "a calculated one from the Alexandria database"}, "ground_state": {"method": "r²SCAN", "program": "dft", "energy_above_hull_meV_per_atom": 110, "magnetic_order": "none"}, "notes_on_the_results": {"notes": ["The free electrons' plasma energy is 3.40 eV (4.0 across c and 1.6 along c). The plasmon is given for light polarised across c, where the crystal conducts best. That polarisation's ε₁ first rises through zero at 1.46 eV, but with an ε₂ of 16 that is too damped to count as a plasmon. The lowest zero that is sharp, or has little loss, is the plasmon at 13.88 eV.", "For light polarised across c, the ε₂ of the transitions between bands is already over 1 at 0.3 eV, the lowest energy that is looked at, so no onset is given. A clear window, in which it stays under 1 just above the plasmon, is looked for only where the plasmon lies under 5 eV.", "At 633 nm, depending on the polarisation, it reflects 49% across c and 52% along c, a contrast of 3 points.", "The absorption of a small sphere of it in water has no strong, clear peak between 0.5 and 5 eV, but rises to 56 μm² per μm³ by 5 eV. The sphere's plasmon needs ε₁ near −3.5 and a small ε₂.", "From 4.35 eV to 6.16 eV, ε₁ is negative for one polarisation and positive for another, and that is the widest of several such stretches. But to count as hyperbolic it has to be larger in size than ε₂ in both, and no such range is 0.05 eV wide. Within that stretch it comes nearest at 5.20 eV, where ε is 1.1 + 7.3i across c and −1.5 + 9.0i along c."]}, "run_times": {"this_property": ["r²SCAN single point with independent-particle optics (10 atoms, 294 k-points, 147-point k-mesh for the optics, 178 bands, k·p interpolation between the k-points): 2.8 min on 4 vCPUs (Intel Xeon)."]}}